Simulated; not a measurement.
{"formula": "MnNi4In", "space_group": "F-43m", "property": "Bader charges", "method": {"name": "r²SCAN, with Bader's analysis of the density", "program": "our DFT code", "known_error": "In our tests on over 100 crystals, our DFT code's and VASP's mean charges of an element differed by 0.01 e in the median, and by about 0.3 e at most, in perchlorates, where our DFT code's match a calculation with all the electrons."}, "notes": ["A Bader charge is not an oxidation state: in a salt it's usually smaller, and in an alloy it also counts how the atoms share the space.", "Our own script averages the atoms' charges, and gives any maximum of the density on a bond between two like atoms of a non-metal or metalloid to those atoms.", "Electrons between the atoms, as in an electride, count as an atom's unless the density has a maximum there.", "The remaining notes are on the crystal's structure and ground state.", "r²SCAN can give a metal moments that are too large, or that the real one lacks, and can choose the wrong order."], "structure": {"cell": {"a": 6.734}, "sites": [["Mn", "4a", 0, 0, 0], ["Ni", "16e", 0.625, 0.625, 0.625], ["In", "4c", 0.25, 0.25, 0.25]], "relaxed_in": "r²SCAN", "starting_structure": "a calculated one from the Alexandria database"}, "values": {"mean_charges_e": {"Mn": 0.77, "Ni": -0.32, "In": 0.51}, "mean_basin_volumes_Å3": {"Mn": 11.8, "Ni": 12.2, "In": 15.7}}, "ground_state": {"method": "r²SCAN", "program": "our DFT code", "energy_above_hull_meV_per_atom": 77, "magnetic_order": "ferromagnetic"}, "run_times": {"this_property": ["Our DFT code, r²SCAN single point with Bader charges (6 atoms, 11×11×11 k-mesh, spin-polarised): 45 s on 4 vCPUs (AMD EPYC)."]}}